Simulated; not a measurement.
{"formula": "Ca3NiIn3Si2", "space_group": "P-62m", "property": "relaxed structure and formation energy", "method": {"name": "r²SCAN", "program": "dft", "known_error": "On alloys and other crystals with few anions or none in our tests, it missed measured formation enthalpies by 0.05 eV per atom and volumes by 1.5% on average. Its competing phases and elements may have used any of our builds. Put on one zero, their energies agreed within 0.13 meV per atom in nine of ten, but about one magnetic run in fifty ended in another state."}, "notes": ["A learned potential took the relaxation's first steps, and DFT finished it. No distortion of lower symmetry was looked for, except any that an order of spins or orbitals brings, so the crystal may be unstable against one.", "The hull is built from a list of measured and predicted phases of these elements, in the same method. Most of those were relaxed by a learned potential and then loosely by DFT, which in a few left the potential's cell as it was.", "In our tests the cohesive energies of 22 transition metals missed by 0.4 eV per atom on average, and a compound carries its elements' errors in proportion.", "The states at the Fermi level are averaged over about 0.1 eV.", "Our list of phases has no other structure of this formula, so none was compared."], "structure": {"cell": {"a": 7.253, "c": 4.337}, "sites": [["Ca", "3f", 0.4132, 0, 0], ["Ni", "1a", 0, 0, 0], ["In", "3g", 0.7569, 0, 0.5], ["Si", "2d", "1/3", "2/3", 0.5]], "relaxed_in": "r²SCAN", "before_relaxation": {"source": "a guess, made by putting other elements into a known structure and scaling its cell", "space_group": "P-62m", "cell": {"a": 7.288, "c": 4.365}, "sites": [["Ca", "3f", 0.415, 0, 0], ["Ni", "1a", 0, 0, 0], ["In", "3g", 0.7548, 0, 0.5], ["Si", "2d", "1/3", "2/3", 0.5]]}}, "values": {"formation_energy_eV_per_atom": -0.479, "energy_above_hull_meV_per_atom": 135, "cohesive_energy_eV_per_atom": 3.53, "band_gap_eV": 0.0, "states_at_fermi_level_per_eV_per_atom": 0.27, "unenhanced_sommerfeld_coefficient_mJ_per_K2_per_mol_of_atoms": 0.64, "density_g_per_cm3": 4.87, "volume_Å3_per_atom": 21.95, "magnetic_order": "none", "dimensions_of_bonding": 3, "is_polar": false, "nearest_neighbours_Å": {"Ni–In": 2.79, "In–Si": 2.8, "Ca–Ni": 3.0}, "neighbours": {"Ca": "1 Ni at 3.00 Å, 4 Si at 3.08 Å and 6 In (2 at 3.30 and 4 at 3.39 Å)", "Ni": "6 In at 2.79 Å and 3 Ca at 3.00 Å", "In": "2 Ni at 2.79 Å, 2 Si at 2.80 Å, 2 In at 3.05 Å and 6 Ca (2 at 3.30 and 4 at 3.39 Å)", "Si": "3 In at 2.80 Å and 6 Ca at 3.08 Å"}, "shortest_distances_of_other_pairs_Å": {"Ca–Ca": 3.79}, "lowest_mixture_of_other_formulas": [{"formula": "CaIn2", "space_group": "P6_3/mmc", "share_of_atoms": 0.5, "formation_energy_eV_per_atom": -0.594, "structure_is_from": "the Materials Project"}, {"formula": "CaNi2Si2", "space_group": "I4/mmm", "share_of_atoms": 0.278, "formation_energy_eV_per_atom": -0.653, "structure_is_from": "the Materials Project"}, {"formula": "CaSi", "space_group": "Cmcm", "share_of_atoms": 0.222, "formation_energy_eV_per_atom": -0.609, "structure_is_from": "the Materials Project"}], "energy_above_that_mixture_meV_per_atom": 135}, "notes_on_the_results": {"notes": ["The formation energy is relative to fcc Ca, ferromagnetic fcc Ni, tetragonal In and diamond Si.", "No moments survive from a start with parallel spins."]}, "run_times": {"relaxation_and_ground_state": ["The learned potential PET-OMat, first guess at the structure, which DFT may not use (9 atoms): 9 s on 4 vCPUs (AMD EPYC).", "r²SCAN single point, 4 runs (9 atoms): from 9 s (200 k-points, light settings) to 22 s (588 k-points) on 4 vCPUs (AMD EPYC), summing to 61 s.", "r²SCAN relaxation (9 atoms, 225 k-points, 4 steps): 15 s on 4 vCPUs (AMD EPYC).", "r²SCAN single point with band energies (9 atoms, 324 k-points, bands at 116 k-points): 12 s on 16 vCPUs (AMD EPYC).", "Together these used 8.9 vCPU-minutes."]}}